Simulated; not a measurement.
{"formula": "YCuSnS3", "space_group": "Cmcm", "property": "relaxed structure and formation energy", "method": {"name": "r²SCAN", "program": "dft", "known_error": "On compounds other than oxides and halides in our tests, it missed measured formation enthalpies by 0.06 eV per atom and volumes by 1.6% on average. Its competing phases and elements may have used any of our builds. Put on one zero, their energies agreed within 0.13 meV per atom in nine of ten, but about one magnetic run in fifty ended in another state."}, "notes": ["A learned potential took the relaxation's first steps, and DFT finished it. No distortion of lower symmetry was looked for, except any that an order of spins or orbitals brings, so the crystal may be unstable against one.", "The values with spin–orbit coupling rest on a further run, with no atom moved. All the others leave it out.", "The hull is built from a list of measured and predicted phases of these elements, in the same method. Most of those were relaxed by a learned potential and then loosely by DFT, which in a few left the potential's cell as it was.", "In our tests the cohesive energies of 22 transition metals missed by 0.4 eV per atom on average, and a compound carries its elements' errors in proportion.", "A label such as S1 counts that element's sites, in the structure's order.", "Our list of phases has no other structure of this formula, so none was compared.", "r²SCAN puts Cu's and Ag's filled d levels too high, so such a compound's gap is typically 0.6 to 1.1 eV too narrow, and can close."], "structure": {"cell": {"a": 3.881, "b": 12.822, "c": 10.235}, "sites": [["Y", "4a", 0, 0, 0], ["Cu", "4c", 0, 0.4719, 0.25], ["Sn", "4c", 0, 0.7569, 0.25], ["S", "4c", 0, 0.0794, 0.25], ["S", "8f", 0, 0.361, 0.0722]], "relaxed_in": "r²SCAN", "before_relaxation": {"source": "a calculated one from the Open Quantum Materials Database", "space_group": "Cmcm", "cell": {"a": 3.889, "b": 12.833, "c": 10.233}, "sites": [["Y", "4a", 0, 0, 0], ["Cu", "4c", 0, 0.4687, 0.25], ["Sn", "4c", 0, 0.7557, 0.25], ["S", "4c", 0, 0.0789, 0.25], ["S", "8f", 0, 0.3592, 0.0694]]}}, "values": {"formation_energy_eV_per_atom": -1.185, "energy_above_hull_meV_per_atom": 50, "cohesive_energy_eV_per_atom": 4.54, "band_gap_eV": 1.48, "gap_is_direct": false, "least_direct_gap_eV": 1.84, "density_g_per_cm3": 4.79, "volume_Å3_per_atom": 21.22, "magnetic_order": "none", "formation_energy_with_spin_orbit_eV_per_atom": -1.18, "band_gap_with_spin_orbit_eV": 1.45, "least_direct_gap_with_spin_orbit_eV": 1.83, "dimensions_of_bonding": 3, "is_polar": false, "nearest_neighbours_Å": {"Cu–S": 2.31, "Y–S": 2.74, "Sn–S": 2.98}, "neighbours": {"Y": "6 S (4 at 2.74 and 2 at 2.75 Å) and 4 Cu at 3.23 Å [YS₆ octahedron]", "Cu": "4 S (2 at 2.31 and 2 at 2.38 Å), 4 Y at 3.23 Å and 2 Sn at 3.37 Å [CuS₄ tetrahedron, angles 104 to 111°]", "Sn": "6 S (4 at 2.98 and 2 at 2.99 Å) and 2 Cu at 3.37 Å [SnS₆ trigonal prism]", "S1": "2 Cu at 2.38 Å (109° apart), 2 Y at 2.75 Å and 2 Sn at 2.99 Å", "S2": "1 Cu at 2.31 Å, 2 Y at 2.74 Å and 2 Sn at 2.98 Å"}, "shortest_distances_of_other_pairs_Å": {"Y–Y": 3.88, "Cu–Cu": 3.88, "Sn–Sn": 3.88}, "lowest_mixture_of_other_formulas": [{"formula": "Y2S3", "space_group": "Ia-3", "share_of_atoms": 0.417, "formation_energy_eV_per_atom": -2.408, "structure_is_by_analogy": true}, {"formula": "SnS", "space_group": "Pnma", "share_of_atoms": 0.278, "formation_energy_eV_per_atom": -0.488, "structure_is_from": "the Materials Project"}, {"formula": "Cu3SnS4", "space_group": "I-42m", "share_of_atoms": 0.222, "formation_energy_eV_per_atom": -0.435, "structure_is_from": "Alexandria"}, {"formula": "Cu", "share_of_atoms": 0.083}], "energy_above_that_mixture_meV_per_atom": 50}, "notes_on_the_results": {"notes": ["Through its 6 S, Y shares edges with 2 Y, 4 Cu and 2 Sn, and corners with 2 Y (Y–S–Y 137°) and 8 Sn. Through its 4 S, Cu shares edges with 4 Y and 3 Sn, and corners with 2 Cu (Cu–S–Cu 109°) and 2 Sn. Through its 6 S, Sn shares faces with 2 Sn, edges with 2 Y and 3 Cu, and corners with 8 Y and 2 Cu.", "The formation energy is relative to hcp Y (ferromagnetic in r²SCAN, unlike the real metal; the moments lower that metal by about 40 meV per Y atom), fcc Cu, grey Sn and orthorhombic S₈.", "The Y₂S₃ in the mixture lies 9 meV per atom below a measured form, which is in space group P2_1/m (COD 4030479).", "No moments survive from a start with parallel spins.", "The band gap is indirect, from Γ to the zone-boundary point k = (0.5, 0.5, 0). The least direct gap lies at the zone-boundary point k = (0, 1, 0). Here k is in the reciprocal axes of the conventional cell."]}, "run_times": {"relaxation_and_ground_state": ["The learned potential PET-MAD, first guess at the structure, which DFT may not use (12 atoms): 14 s on 4 vCPUs (AMD EPYC).", "r²SCAN single point, 2 runs (12 atoms): 10 s (24 k-points) and 18 s (48 k-points, spin-polarised) on 4 vCPUs (AMD EPYC).", "r²SCAN relaxation (12 atoms, 48 k-points, 7 steps): 23 s on 4 vCPUs (AMD EPYC).", "r²SCAN relaxation (12 atoms, 180 k-points, 2 steps): 8 s on 16 vCPUs (Intel Xeon).", "r²SCAN single point with band energies, 2 runs (12 atoms, 48 k-points): 12 s (bands at 13 k-points) and 23 s (bands at 51 k-points) on 4 vCPUs (AMD EPYC).", "r²SCAN+SOC single point with band energies (12 atoms, 24 k-points, bands at 10 k-points): 8 s on 16 vCPUs (AMD EPYC).", "Together these used 11 vCPU-minutes."]}}